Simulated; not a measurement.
{"formula": "RbNaPtP2", "space_group": "Cmcm", "property": "relaxed structure and formation energy", "method": {"name": "r²SCAN", "program": "our DFT code", "known_error": "On compounds other than oxides and halides in our tests, it missed measured formation enthalpies by 0.06 eV per atom and volumes by 1.6% on average. Its competing phases and elements may have used any of our builds. Put on one zero, their energies agreed within 0.13 meV per atom in nine of ten, but about one magnetic run in fifty ended in another state."}, "notes": ["A learned potential took the relaxation's first steps, and DFT finished it. No distortion of lower symmetry was looked for, except any that an order of spins or orbitals brings, so the crystal may be unstable against one.", "The values with spin–orbit coupling rest on a further run, with no atom moved. All the others leave it out. In our tests on six compounds, our DFT code and VASP differed by 0.01 eV per atom on average in the coupling's effect on the formation energy.", "The hull is built from a list of measured and predicted phases of these elements, in the same method. Most of those were relaxed by a learned potential and then loosely by DFT, which in a few left the potential's cell as it was.", "In our tests the cohesive energies of 22 transition metals missed by 0.4 eV per atom on average, and a compound carries its elements' errors in proportion.", "The formation energy is relative to bcc Rb, bcc Na, fcc Pt and black P (measured enthalpies usually start from red P or else from white P, which lies higher).", "Our list of phases has no other structure of this formula, so none was compared."], "caution": "Some of these results are doubtful; see the notes after them.", "values": {"formation_energy_eV_per_atom": -0.649, "energy_above_hull_meV_per_atom": 33, "cohesive_energy_eV_per_atom": 3.5, "band_gap_eV": 0.61, "gap_is_direct": false, "least_direct_gap_eV": 0.8, "density_g_per_cm3": 5.05, "volume_Å3_per_atom": 24.05, "magnetic_order": "none", "formation_energy_with_spin_orbit_eV_per_atom": -0.634, "band_gap_with_spin_orbit_eV": 0.57, "least_direct_gap_with_spin_orbit_eV": 0.77, "dimensions_of_bonding": 3, "is_polar": false, "nearest_neighbours_Å": {"P–P": 2.18, "Pt–P": 2.4, "Na–P": 2.97, "Rb–P": 3.45}, "neighbours": {"Rb": "8 P (2 at 3.45, 2 at 3.60 and 4 at 3.72 Å) and 2 Na at 3.51 Å [distorted RbP₈ cube]", "Na": "6 P (2 at 2.97 and 4 at 3.39 Å) and 2 Pt at 2.98 Å", "Pt": "4 P at 2.40 Å, 2 Na at 2.98 Å and 2 Pt at 3.03 Å", "P": "1 P at 2.18 Å, 2 Pt at 2.40 Å, 3 Na (1 at 2.97 and 2 at 3.39 Å) and 4 Rb (1 at 3.45, 1 at 3.60 and 2 at 3.72 Å)"}, "shortest_distances_of_other_pairs_Å": {"Rb–Pt": 3.76, "Rb–Rb": 3.87}, "lowest_mixture_of_other_formulas": [{"formula": "Na2PtP2", "space_group": "P2_1/c", "share_of_atoms": 0.5, "formation_energy_eV_per_atom": -0.712, "structure_is_from": "our own calculations"}, {"formula": "Rb2PtP2", "space_group": "Cmcm", "share_of_atoms": 0.5, "formation_energy_eV_per_atom": -0.651, "structure_is_from": "the Materials Project"}], "energy_above_that_mixture_meV_per_atom": 33}, "structure": {"cell": {"a": 6.456, "b": 12.278, "c": 6.067}, "sites": [["Rb", "4c", 0, 0.402, 0.25], ["Na", "4c", 0, 0.7908, 0.25], ["Pt", "4a", 0, 0, 0], ["P", "8g", 0.1689, 0.123, 0.25]], "relaxed_in": "r²SCAN", "before_relaxation": {"source": "a calculated one, made by putting other elements into a structure from the Materials Project or the Crystallography Open Database and relaxing it with the learned potential PET-OMat", "space_group": "Cmcm", "cell": {"a": 6.525, "b": 12.246, "c": 6.226}, "sites": [["Rb", "4c", 0, 0.4022, 0.25], ["Na", "4c", 0, 0.789, 0.25], ["Pt", "4a", 0, 0, 0], ["P", "8g", 0.1671, 0.1219, 0.25]]}}, "notes_on_the_results": {"notes": ["With a gap as narrow as this crystal's, r²SCAN can put the wrong valley lowest, as it does in Ge.", "Through its 6 P, Na shares edges with 6 Na and 4 Pt, and corners with 4 Pt. Through its 4 P, Pt shares edges with 4 Na and 2 Pt, and corners with 4 Na. That count leaves out Rb.", "No moments survive from a start with parallel spins.", "The band gap is indirect, from the zone-boundary point k = (0, 1, 0) to Γ. The least direct gap lies at Γ. Here k is in the reciprocal axes of the conventional cell.", "At its size, the gap in r²SCAN is typically 20 to 40% too narrow, by our tests, and can be under half the real one."]}, "run_times": {"relaxation_and_ground_state": ["The learned potential PET-MAD, first guess at the structure, which DFT may not use (10 atoms): 17 s on 4 vCPUs (AMD EPYC).", "Our DFT code, r²SCAN single point, 4 runs (10 atoms): from 10 s (48 k-points) to 18 s (144 k-points) on 4 vCPUs (Intel Xeon), summing to 60 s.", "Our DFT code, r²SCAN relaxation (10 atoms, 96 k-points, 6 steps): 30 s on 4 vCPUs (Intel Xeon).", "Our DFT code, r²SCAN single point with band energies (10 atoms, 96 k-points, bands at 114 k-points): 11 s on 16 vCPUs (Intel Xeon).", "Our DFT code, r²SCAN single point with band energies (10 atoms, 96 k-points, bands at 8 k-points): 15 s on 4 vCPUs (Intel Xeon).", "Our DFT code, r²SCAN+SOC single point with band energies (10 atoms, 48 k-points, bands at 11 k-points): 14 s on 16 vCPUs (Intel Xeon).", "Together these used 15 vCPU-minutes."]}}